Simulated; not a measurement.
{"formula": "Ca2BiO2(AsO4)", "space_group": "Cmc2_1", "property": "point defect", "of": {"defect": "Sn on Bi's site"}, "method": {"name": "HSE06 supercell at one k-point, with the atoms held where r²SCAN left them after a search in PBEsol, and corrected for its size", "program": "VASP 6.6.1, with our DFT code for the band gap and the permittivities, and pydefect 0.10.1 for the correction", "known_error": "Twenty donors' levels were 0.13 eV from measured ones on average, but the eight deeper than 0.1 eV were 0.3 off and the worst 1.2."}, "notes": ["Charges from +1 to −1 were calculated, in a supercell of 80 atoms whose images lie 10.5 Å apart. There, at one mean-value k-point, away from Γ, VASP relaxed ten defect structures with PBEsol, and then, with r²SCAN, the best at each charge that the defect held. A relaxation stops, often at its first step in the second functional, once it is predicted to gain under 4 meV more in the first or 8 meV in the second, and that gain is counted. One that runs out of steps may have up to 50 meV left. The size correction (after Kumagai and Oba) uses a static permittivity of 9.8 to 14.9 by axis.", "Only the nearest neighbours are listed, so longer bonds may be left out.", "In such a compound of Bi, HSE06's gap may be too wide as well as too narrow, and the levels' depths err with it.", "The remaining notes are on the crystal's structure and ground state.", "With spin–orbit coupling a gap in r²SCAN is usually too narrow, so it needn't be nearer the real one than the gap without."], "values": {"host_band_gap_eV": 4.53, "stable_charges": [1, 0, -1], "transition_levels": [{"charges": "+1/0", "above_valence_band_eV": 2.13, "below_conduction_band_eV": 2.4}, {"charges": "0/-1", "above_valence_band_eV": 2.41, "below_conduction_band_eV": 2.12}]}, "structure": {"cell": {"a": 8.872, "b": 11.927, "c": 5.553}, "sites": [["Ca", "8b", 0.1973, 0.1061, 0], ["Bi", "4a", 0, 0.4099, 0.0096], ["As", "4a", 0, 0.1821, 0.4561], ["O", "4a", 0, 0.0522, 0.3276], ["O", "4a", 0, 0.1823, 0.7599], ["O", "8b", 0.1523, 0.4977, 0.7498], ["O", "8b", 0.1566, 0.2447, 0.344]], "relaxed_in": "r²SCAN", "starting_structure": "a measured one from the Crystallography Open Database"}, "ground_state": {"method": "r²SCAN", "program": "our DFT code", "energy_above_hull_meV_per_atom": 0, "magnetic_order": "none"}, "notes_on_the_results": {"notes": ["VASP then ran HSE06 on three of the defect's structures and on the perfect cell, with the atoms held. Those are the states that were stable in r²SCAN or might become so, and the hybrid hasn't tested any other charge. The valence-band top is the perfect cell's highest level, moved by r²SCAN's step from its k-point to the true top, and the gap of 4.5 eV is HSE06's by our DFT code. These values leave out spin–orbit coupling, which narrows the ground state's gap by 0.35 eV.", "As the Fermi level rises through the gap, the defect's charge goes from +1 to 0, then −1. (+1/0) lies 2.13 eV above the valence-band top and 2.40 eV below the conduction-band bottom. (0/−1) lies 2.41 eV above the valence-band top and 2.12 eV below the conduction-band bottom.", "Counting from the valence-band top, the study from r²SCAN's energies, in the same gap, has (+1/0) at 2.03 eV; (0/−1) at 2.39 eV.", "At a charge of −1, it has 4 O at 2.22 to 2.25 Å, where Bi had 4 O at 2.20 to 2.24 Å. At a charge of 0, with one unpaired electron and 51% of the atoms' spin on one Sn, it has 4 O at 2.09 to 2.12 Å, where Bi had 4 O at 2.20 to 2.24 Å. At a charge of +1, it has 5 O at 2.02 to 2.16 Å, where Bi had 4 O at 2.20 to 2.24 Å, and lies 0.4 Å off the site, and one O atom has moved 0.9 Å towards the defect's site.", "The remaining notes are on the crystal's structure and ground state.", "Without spin–orbit coupling, a wide gap in r²SCAN of an oxide of Bi is typically within about 10% of the measured edge of absorption."]}, "run_times": {"this_property": ["Our DFT code, r²SCAN single point (20 atoms, 36 k-points): 14 s on 4 vCPUs (AMD EPYC).", "Our DFT code, HSE06 single point with band energies (20 atoms, 36 k-points, bands at 2 k-points): 82 s on 16 vCPUs (AMD EPYC).", "Our DFT code, r²SCAN single point with band energies (20 atoms, 64 k-points, bands at 4 k-points): 23 s on 4 vCPUs (AMD EPYC).", "Our DFT code, r²SCAN DFPT Γ-point phonons, permittivity and Born charges with their ground state (20 atoms, 36 k-points, further k-points of its own for the field's response): 98 s on 4 vCPUs (AMD EPYC 9R45).", "pydefect, finite-size charge corrections, 11 runs: 2 to 4 s each on 4 vCPUs, summing to 28 s.", "Its runs, timed or not, include those on the perfect crystal, and the semilocal search for the defect's structures."]}}